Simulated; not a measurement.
{"formula": "NaLi4I5", "space_group": "I4/mmm", "property": "spin–orbit splittings at the band edges", "method": {"name": "r²SCAN with spin–orbit coupling", "program": "dft", "known_error": "In our tests on 11 semiconductors with no atom heavier than tellurium, r²SCAN's split-off energies were typically 5% under the measured ones (in Carrier and Wei, arXiv:cond-mat/0403409), while its gaps are usually too narrow, and its spin splittings have had only one test against measurement (Sakano et al., arXiv:1205.3005)."}, "notes": ["The bands, and so the gap, were made self-consistent with spin–orbit coupling, with no atom moved.", "The crystal has an inversion, which with time reversal keeps every level twofold, so no band's spins are split.", "The remaining notes are on the crystal's structure and ground state.", "The gap of a halide in r²SCAN+rVV10 is typically 25 to 35% too narrow, by our tests.", "With spin–orbit coupling a gap in r²SCAN+rVV10 is usually too narrow, so it needn't be nearer the real one than the gap without."], "values": {"r²SCAN_gap_without_the_coupling_eV": 4.99, "r²SCAN_gap_with_the_coupling_eV": 4.64, "valence_top_at": "Γ", "conduction_bottom_at": "Γ", "valence_spin_splitting_meV": 0, "valence_spin_splitting_coefficient_α_eV_Å": 0, "conduction_spin_splitting_meV": 0, "conduction_spin_splitting_coefficient_α_eV_Å": 0}, "structure": {"cell": {"a": 4.303, "c": 30.162}, "sites": [["Na", "2a", 0, 0, 0], ["Li", "4e", 0, 0, 0.2014], ["Li", "4e", 0, 0, 0.3969], ["I", "2b", 0, 0, 0.5], ["I", "4e", 0, 0, 0.1043], ["I", "4e", 0, 0, 0.2989]], "relaxed_in": "r²SCAN+rVV10", "starting_structure": "a calculated one from the Alexandria database"}, "ground_state": {"method": "r²SCAN+rVV10", "program": "dft", "energy_above_hull_meV_per_atom": 11, "magnetic_order": "none"}, "notes_on_the_results": {"notes": ["Without the coupling, the valence edge at Γ has three levels within 62 meV. With it, the second pair of levels there lies 44 meV lower than the first, and the third 506 meV lower. The closest fit to one threefold level has a split-off energy of 482 meV. That doesn't count as a value, since without the coupling another level lies 453 meV lower, and the coupling here may be strong enough to mingle the two.", "Without the coupling, the conduction edge isn't a threefold level that lies clear of the other bands, so it gets no split-off energy."]}, "run_times": {"this_property": ["r²SCAN single point, 2 runs (10 atoms): 9 s (49 k-points) and 13 s (144 k-points) on 4 vCPUs (Intel Xeon).", "r²SCAN single point with band energies, 3 runs (10 atoms, 49 k-points): from 11 s (bands at 11 k-points) to 28 s (bands at 33 k-points) on 4 vCPUs (Intel Xeon), summing to 51 s.", "r²SCAN+SOC single point with band energies (10 atoms, 49 k-points, with a search for the band edges over many further k-points): 9 s on 16 vCPUs (AMD EPYC).", "Together these used 7.3 vCPU-minutes."]}}